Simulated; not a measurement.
{"formula": "Sc8SiTe4Se3", "space_group": "R-3m", "property": "optical response and colour of a metal", "method": {"name": "r²SCAN", "program": "dft", "known_error": "In our tests on 21 metals, its reflectance near 633 nm missed the measured one by 4 percentage points in the median, but by 19 to 28 in copper, TiN and AuAl₂, and in an earlier test by 38 in VN."}, "notes": ["The spectrum is that of independent particles, without local fields or spin–orbit coupling. The free electrons' damping isn't calculated, but taken as 0.1 eV. The transitions between bands are smeared by 0.1 eV, and their lifetimes, which would smooth peaks and dips, are left out.", "A reflectance is a flat surface's at normal incidence, and the colour is that of its mirror reflection in daylight. They and ε are means over polarisations. The film is free-standing and has that mean ε, and the sunlight is AM1.5G. The sphere is far smaller than the wavelength, and a value for a range is a mean over photon energy. The dip is the lowest clear local minimum from 390 to 750 nm, and its place is only rough.", "The lowest plasmon is taken as the first energy at which ε₁ rises through zero with an ε₂ under 2, or under 5 if that zero is sharp. The strongest peak of energy loss can lie far higher. Over 8 eV ε₁ often grazes zero, so the plasmon can be many eV wide, and another zero could have counted. Its energy hasn't been tested against measurement."], "values": {"unscreened_plasma_energy_of_free_electrons_eV": 2.96, "least_unscreened_plasma_energy_over_polarisations_eV": 2.15, "polarisation_of_plasmon_and_onset": "across c", "lowest_plasmon_eV": 17.26, "interband_onset_eV": null, "reflectance_percent": {"450 nm": 26, "550 nm": 33, "633 nm": 32, "650 nm": 33}, "permittivity_at_633_nm": {"ε1": 3.0, "ε2": 8.0}, "dip_in_reflectance": {"wavelength_nm": 460, "reflectance_percent": 26}, "interband_ε2": {"0.5 eV": 32, "0.75 eV": 10, "1 eV": 7.6, "1.25 eV": 14, "1.5 eV": 11, "2 eV": 7.9, "3 eV": 5.6, "5 eV": 8.1}, "colour_CIELAB": {"L*": 63, "a*": -2, "b*": 9, "C*": 9}, "sunlight_absorbed_by_an_opaque_piece_percent": 58, "daylight_through_a_10_nm_film_percent": 48, "width_of_hyperbolic_range_eV": 0.43, "absorption_of_a_small_sphere_in_water_um2_per_um3": {"400 to 700 nm": 18, "700 to 1350 nm": 12}, "mean_interband_ε2_from_800_to_2500_nm": 13}, "structure": {"cell": {"a": 7.976, "c": 19.952}, "sites": [["Sc", "6c", 0, 0, 0.2614], ["Sc", "18h", 0.1603, 0.8397, 0.071], ["Si", "3a", 0, 0, 0], ["Te", "3b", 0, 0, 0.5], ["Te", "9d", 0.5, 0, 0.5], ["Se", "9e", 0.5, 0, 0]], "relaxed_in": "r²SCAN", "starting_structure": "a calculated one from the Alexandria database"}, "ground_state": {"method": "r²SCAN", "program": "dft", "energy_above_hull_meV_per_atom": 21, "magnetic_order": "none"}, "notes_on_the_results": {"notes": ["The free electrons' plasma energy is 2.96 eV (3.3 across c and 2.2 along c). The plasmon is given for light polarised across c, where the crystal conducts best. That polarisation's ε₁ first rises through zero at 1.56 eV, but with an ε₂ of 6.6 that is too damped to count as a plasmon. The lowest zero that is sharp, or has little loss, is the plasmon at 17.26 eV.", "Up to 8 eV, the mean ε₂ of the transitions between bands has local peaks of 14 at 1.3 eV and 10 at 4.1 eV. For light polarised across c, the ε₂ of the transitions between bands is already over 1 at 0.3 eV, the lowest energy that is looked at, so no onset is given. A clear window, in which it stays under 1 just above the plasmon, is looked for only where the plasmon lies under 5 eV.", "At 633 nm, by axis, ε is 2.9 + 6.5i across c and 3.1 + 11i along c. Depending on the polarisation, it reflects 29% across c and 39% along c, a contrast of 10 points.", "Between 0.5 and 5 eV, a small sphere of it in water absorbs with its most prominent peak at 2.48 eV, where its cross-section for each volume is 21 μm² per μm³ and ε is 1.5 + 8.2i for the polarisation that absorbs most. By 5 eV that cross-section has risen further, to 51. The sphere's plasmon needs ε₁ near −3.5 and a small ε₂.", "From 0.65 eV to 1.08 eV the crystal is hyperbolic: ε₁ is negative for one polarisation and positive for another, and in both larger in size than ε₂. The loss matters least at 0.80 eV, where ε is −27 + 13i across c and 13 + 5.0i along c. Its lower end is set by the positive ε₁, and just beyond it ε is 4.7 + 5.3i along c. Its upper end is set by the negative ε₁, and just beyond it ε is −7.5 + 7.5i across c."]}, "run_times": {"this_property": ["r²SCAN single point with independent-particle optics (16 atoms, 6×6×6 k-mesh, 246 bands, k·p interpolation between the k-points): 2.8 min on 4 vCPUs (AMD EPYC)."]}}